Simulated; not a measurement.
{"formula": "CrPaS4", "space_group": "C2/c", "property": "magnetic ground state among collinear orders", "method": {"name": "r²SCAN", "program": "dft", "known_error": "On insulators without a U in our tests, it told rightly whether a magnet has a net moment or is an antiferromagnet in 124 of 135, missed measured ordered moments by 0.4 μB on average, and gave an order to 9 of 22 that really have none. Its competing phases and elements may have used any of our builds. Put on one zero, their energies agreed within 0.13 meV per atom in nine of ten, but about one magnetic run in fifty ended in another state."}, "notes": ["The moments are spins alone, and a site's is that within a sphere whose radius is about 0.4 of its atom's shortest bond.", "A label such as S1 counts that element's sites, in the structure's order.", "The values with spin–orbit coupling rest on a further run, with no atom moved and the spins started along c. All the others leave it out.", "Few compounds of Pa have been made, so a missing competing phase is likelier than usual."], "caution": "Some of these results are doubtful; see the notes after them.", "structure": {"cell": {"a": 7.357, "b": 14.195, "c": 6.295, "beta": 122.31}, "sites": [["Cr", "4e", 0, 0.0651, 0.25], ["Pa", "4e", 0, 0.3316, 0.25], ["S", "8f", 0.2093, 0.0542, 0.7034], ["S", "8f", 0.236, 0.1854, 0.255]], "relaxed_in": "r²SCAN", "starting_structure": "a calculated one from the Alexandria database"}, "values": {"magnetic_order": "ferromagnetic", "kind_of_order_is_decided_in_this_method": true, "net_moment_μB_per_formula_unit": 3.0, "magnetisation_T": 0.25, "site_moments_μB": {"Cr": 2.68, "Pa": 0.09, "S1": -0.05}, "with_spin_orbit": {"sizes_of_spin_moments_μB": {"Cr": 2.68}, "net_spin_moment_μB_per_formula_unit": 3.0}, "without_it_on_the_same_k_points": {"sizes_of_spin_moments_μB": {"Cr": 2.68}, "net_spin_moment_μB_per_formula_unit": 3.0}, "list_of_orders": [{"order": "parallel spins", "energy_meV_per_magnetic_atom": 0}, {"order": "spins opposed in none of the Cr–Cr pairs at 3.65 Å and 1/4 at 6.21 Å", "energy_meV_per_magnetic_atom": 2.3}, {"order": "spins opposed in none of the Cr–Cr pairs at 3.65 Å and half at 6.21 Å", "energy_meV_per_magnetic_atom": 4.6}, {"order": "spins opposed in none of the Cr–Cr pairs at 3.65 Å and all at 6.21 Å", "energy_meV_per_magnetic_atom": 6.3}, {"order": "spins opposed in all of the Cr–Cr pairs at 3.65 Å and none at 6.21 Å", "energy_meV_per_magnetic_atom": 21}]}, "ground_state": {"method": "r²SCAN", "program": "dft", "energy_above_hull_meV_per_atom": 48}, "notes_on_the_results": {"notes": ["By their coarse meshes of k-points, the list's energies can be several meV off.", "This is the lowest state found from 11 collinear starts. The list's distances and energies, per Cr, are from rougher runs with fewer k-points, on the structure relaxed from parallel spins. With the full k-points, and relaxed only where that promised a gain, the best other state of short period (spins opposed in none of the pairs at 3.65 Å and half at 6.21 Å) lies 4.6 meV per Cr higher. An order that turns over less often, as with two layers up and two down, or unevenly, as with one spin in four, lies closer to parallel spins, at +2.3 meV per Cr with the full k-points, but isn't counted as the best other state. The list leaves out further states, from +11.4 up.", "Without a U, the gap in r²SCAN of a compound with moments on an open d shell can be several times too narrow."]}}